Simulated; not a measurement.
{"conductor": "Al3Ti (D022)", "space_group": "I4/mmm (139)", "shape": "a free-standing wire along [100]", "atoms_in_the_bare_cut's_repeat": "Al24Ti8", "nominal_diameter_nm_at_r²SCAN's_lattice": 1.29, "series": ["The wires of Al3Ti (D022) along [100]", "Conductors' bare wires of about 1.25 nm in diameter"], "about": "The ballistic conductance counts the channels that are open along the current, with the atoms at rest. It's the most that this perfect periodic structure could pass, with ideal contacts, and isn't a resistivity: a real line conducts far less once it's longer than a mean free path, and roughness can scatter its surface's states most.", "method": "Plane-wave PAW DFT in VASP, in r²SCAN, PBEsol and RPBE, at 450 eV, with the datasets Al and Ti_pv, about 11 Å of vacuum and no dipole correction. The structure is r²SCAN's, and in PBEsol and RPBE it's scaled evenly to that method's own bulk volume, without being relaxed again. The self-consistent run, which gives the work function, has a Gaussian smearing of 0.06 eV, and k-points that span 60 Å or more. In its fixed potential we took the bands and their slopes at 51 k-points in r²SCAN, on a mesh that is 3 times as fine near the Fermi level. Our own script then continued each level linearly across its cell of that mesh, found the chemical potential at 300 K, and averaged the number of open channels over the electrons' energies. The bulk's values are calculated likewise, along the same direction. The nominal diameter and cross-section are those of a cylinder that holds the conductor's atoms at the bulk's mean volume for an atom. The excess energy is at 0 K, over as much of the bulk crystal as its atoms make. 1 fΩ m² is 10⁻¹⁵ Ω m², and one quantum is 77.5 µS.", "structure_found_by": "Of the round cuts of about this diameter through the crystal, we took the one that breaks the fewest bonds for its girth and keeps near the formula, by a count of bonds and not by DFT. It keeps r²SCAN's bulk lattice along its axis, in the shortest repeat. PBEsol relaxed all its atoms, both as cut and from a shaken start with no symmetry. The shaken one ended no lower, to within 9 meV, so r²SCAN then relaxed the other. Longer repeats and other packings weren't searched, so it needn't be the lowest form, and a real wire might reconstruct or break up. r²SCAN's relaxation has 0.1 eV of smearing, and k-points that span 80 Å or more. With those it also tried a start with parallel moments and one with mixed signs. The cell is 0.236 eV lower with moments, so it was relaxed again with them, and the other methods start from those. Each method's final run also started from larger moments, whose state is taken, with no further relaxation, if it's over 3 meV lower. Another magnetic order may be lower still.", "tests": "Our sums gave free electrons' exact conductance within 1% in one, two and three dimensions, but they can miscount at a node or a small gap, usually upwards, unless the mesh there is very fine. Several metals' bulk conductances are within about 1% of those that a second code, our DFT code, gave by another method, and CoSi's and CuAl2's within 3%. A finer mesh moved most tested bulks' by at most about 1%. In six wires, of Cu, Ru, Mo, NiAl, CoSi and NbAs, a cutoff of 600 eV, 5 Å more vacuum or denser k-points in the self-consistent run moved r²SCAN's conductance by at most 1.3%, its excess energy by 0.2% and its work function by 0.09 eV (2%). Two other settings matter more. ", "lab_check": "The conductance hasn't been checked against measurements. The work functions missed our check, on 24 clean faces of ten elements, in films of 1.5 nm or more, against Derry, Kern and Worth's recommended values (as arXiv:1902.07811 quotes them). On average r²SCAN's were 0.28 eV (5.9%) off, PBEsol's 0.20 eV (4.2%) and RPBE's 0.41 eV (8.7%), mostly too low, where our mark was 5%. Their changes between faces were 38 to 43% off, against a mark of 35%, though about 89% had the right sign.", "doubts": ["Some of these results are doubtful; see the notes after them."], "results": {"r²SCAN": {"ballistic_conductance_along": {"[100]": {"in_quanta_of_2e2_over_h": 5.36, "per_area_of_the_cross_section_per_fOhm_m2": 0.317, "the_bulk's_per_fOhm_m2": 0.551, "over_the_bulk's": 0.576, "quanta_with_the_chemical_potential_shifted_by_eV": {"-0.2": 7.65, "-0.1": 5.31, "+0.1": 4.92, "+0.2": 4.12}, "percent_in_the_up_spin": 47, "conductivity_over_the_bulk's_if_all_states_had_one_lifetime": 0.265}}, "density_of_states_at_the_chemical_potential_per_eV_and_atom_of_the_conductor": 0.523, "the_bulk's_density_of_states": 0.395, "work_function_eV": 3.95, "excess_energy_eV_per_atom": 0.629, "excess_energy_per_nominal_surface_J_m2": 2.08, "moments_in_the_atoms'_spheres_muB": {"least": -0.27, "most": 1.64, "sum": 4.58}}, "PBEsol": {"lengths_scaled_by": 0.999, "ballistic_conductance_along": {"[100]": {"in_quanta_of_2e2_over_h": 6.1, "per_area_of_the_cross_section_per_fOhm_m2": 0.362, "the_bulk's_per_fOhm_m2": 0.55, "over_the_bulk's": 0.659, "quanta_with_the_chemical_potential_shifted_by_eV": {"-0.2": 7.05, "-0.1": 6.56, "+0.1": 5.36, "+0.2": 5.0}, "percent_in_the_up_spin": 56, "conductivity_over_the_bulk's_if_all_states_had_one_lifetime": 0.256}}, "density_of_states_at_the_chemical_potential_per_eV_and_atom_of_the_conductor": 0.707, "the_bulk's_density_of_states": 0.424, "work_function_eV": 3.98, "excess_energy_eV_per_atom": 0.649, "excess_energy_per_nominal_surface_J_m2": 2.15, "moments_in_the_atoms'_spheres_muB": {"least": -0.05, "most": 1.05, "sum": 1.87}}, "RPBE": {"lengths_scaled_by": 1.0133, "ballistic_conductance_along": {"[100]": {"in_quanta_of_2e2_over_h": 6.15, "per_area_of_the_cross_section_per_fOhm_m2": 0.355, "the_bulk's_per_fOhm_m2": 0.537, "over_the_bulk's": 0.661, "quanta_with_the_chemical_potential_shifted_by_eV": {"-0.2": 7.09, "-0.1": 6.44, "+0.1": 5.31, "+0.2": 4.79}, "percent_in_the_up_spin": 50, "conductivity_over_the_bulk's_if_all_states_had_one_lifetime": 0.271}}, "density_of_states_at_the_chemical_potential_per_eV_and_atom_of_the_conductor": 0.672, "the_bulk's_density_of_states": 0.438, "work_function_eV": 3.86, "excess_energy_eV_per_atom": 0.561, "excess_energy_per_nominal_surface_J_m2": 1.81, "moments_in_the_atoms'_spheres_muB": {"least": -0.11, "most": 1.27, "sum": 2.8}}}, "agreement_on_the_conductance_per_area": {"[100]": {"range_across_methods_as_percent_of_their_mean": 13, "it_is": "below the bulk's in every method"}}, "inside_the_wire": {"about": "In r²SCAN. The shares of the conductance along [100] weigh each state by its projections on the atoms' spheres, which favour d orbitals.", "a_bond_joins_atoms_of_the_ideal_cut_within_A": 3.24, "percent_of_the_bulk's_bonds_lost": 22, "mean_change_in_a_bond's_length_percent": -1.1, "widest_distance_across_between_nuclei_A": 11.9, "percent_of_atoms_that_lost_a_bond": 62, "percent_of_the_conductance_on_those": 67}, "structure_in_r²SCAN": {"repeat_A": [[3.8223, 0.0, 0.0]], "currents'_directions": {"[100]": [1.0, 0.0, 0.0]}, "atoms_A": [["Al", 1.911, 4.811, 11.048], ["Ti", 0.0, 4.78, 8.952], ["Al", 0.0, 6.725, 11.049], ["Al", 1.911, 6.682, 8.948], ["Al", 0.0, 2.925, 11.045], ["Al", 1.911, 2.865, 8.941], ["Al", 1.911, 8.657, 10.994], ["Ti", 0.0, 8.576, 8.917], ["Al", 0.0, 4.856, 13.103], ["Al", 1.911, 4.759, 6.853], ["Ti", 1.911, 6.735, 13.147], ["Al", 0.0, 6.674, 6.857], ["Ti", 1.911, 2.931, 13.175], ["Al", 0.0, 2.768, 6.822], ["Al", 0.0, 8.7, 13.126], ["Al", 1.911, 8.609, 6.951], ["Al", 1.911, 0.91, 11.043], ["Ti", 0.0, 0.958, 9.028], ["Al", 0.0, 10.581, 11.009], ["Al", 1.911, 10.577, 8.98], ["Al", 1.911, 4.852, 15.194], ["Al", 0.0, 4.764, 4.838], ["Al", 0.0, 6.801, 15.205], ["Ti", 1.911, 6.753, 4.803], ["Al", 0.0, 0.977, 12.836], ["Al", 1.911, 0.926, 7.021], ["Ti", 1.911, 10.54, 13.039], ["Al", 0.0, 10.697, 7.084], ["Al", 0.0, 2.955, 15.051], ["Ti", 1.91, 2.843, 4.774], ["Al", 1.911, 8.785, 15.12], ["Al", 0.0, 8.831, 5.129]], "their_moments_muB": [0.0, 0.21, 0.0, 0.0, -0.01, 0.0, -0.01, 0.01, 0.0, 0.0, -0.27, 0.0, 0.37, -0.02, -0.01, -0.01, -0.01, 0.7, -0.02, 0.0, -0.01, 0.0, -0.01, 1.04, -0.01, 0.0, 1.0, 0.01, 0.0, 1.63, -0.03, -0.01]}, "notes_on_the_results": {"doubts": ["It has moments in r²SCAN, unlike the bulk in these runs. r²SCAN tends to overestimate a metal's moments, so they may be too large or spurious."]}, "run_times": ["r²SCAN relaxation of a bulk crystal, in VASP, 2 runs (4 atoms): 65 to 144 s each on 16 vCPUs (AMD EPYC).", "r²SCAN bands of a bulk crystal, in VASP (4 atoms): 1,360 s on 32 vCPUs (Intel Xeon).", "PBEsol relaxation of a bulk crystal, in VASP, 2 runs (4 atoms): 24 to 29 s each on 16 vCPUs (AMD EPYC, Intel Xeon).", "PBEsol bands of a bulk crystal, in VASP (4 atoms): 480 s on 32 vCPUs (AMD EPYC).", "RPBE relaxation of a bulk crystal, in VASP, 2 runs (4 atoms): 26 to 50 s each on 16 vCPUs (AMD EPYC).", "RPBE bands of a bulk crystal, in VASP (4 atoms): 1,020 s on 32 vCPUs (AMD EPYC).", "PBEsol relaxation of a wire, in VASP, 2 runs (32 atoms): 461 to 533 s each on 32 vCPUs (AMD EPYC).", "r²SCAN relaxation of a wire, in VASP, 2 runs (32 atoms): 1,195 to 1,287 s each on 32 vCPUs (AMD EPYC).", "r²SCAN single point of a wire, in VASP, 3 runs (32 atoms): 439 to 1,729 s each on 32 vCPUs (AMD EPYC).", "r²SCAN relaxation of a wire, in VASP, which ended unfinished (32 atoms): 5,034 s on 32 vCPUs (AMD EPYC).", "r²SCAN bands of a wire, in VASP (32 atoms): 3,958 s on 32 vCPUs (AMD EPYC).", "r²SCAN single point of a bulk crystal, in VASP (4 atoms): 206 s on 16 vCPUs (AMD EPYC).", "PBEsol bands of a wire, in VASP (32 atoms): 1,989 s on 32 vCPUs (AMD EPYC).", "PBEsol single point of a wire, in VASP (32 atoms): 500 s on 32 vCPUs (AMD EPYC).", "PBEsol single point of a bulk crystal, in VASP (4 atoms): 99 s on 16 vCPUs (AMD EPYC).", "RPBE bands of a wire, in VASP (32 atoms): 2,083 s on 32 vCPUs (AMD EPYC).", "RPBE single point of a wire, in VASP (32 atoms): 434 s on 32 vCPUs (AMD EPYC).", "RPBE single point of a bulk crystal, in VASP (4 atoms): 77 s on 16 vCPUs (AMD EPYC)."]}